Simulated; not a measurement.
{"formula": "Ca2ZnAsP", "space_group": "Cmc2_1", "property": "electric field gradients and quadrupole couplings", "method": {"name": "r²SCAN", "program": "dft", "known_error": "In our tests on 74 crystals, 83 quadrupole couplings of various elements lay typically 10% from the measured ones, and within 25% four times in five, though small ones can be far off."}, "notes": ["The gradients are for atoms at rest. Vzz is the tensor's principal value of largest size. A coupling is the size of eQVzz/h, for the isotope's tabulated quadrupole moment Q (Stone, IAEA, INDC(NDS)-0833, 2021). A site's number counts its element's sites in the structure's order.", "The remaining notes are on the crystal's structure and ground state.", "The gap in r²SCAN is typically 20 to 30% too narrow, by our tests."], "values": {"sites": {"Ca1": {"Vzz_1e21_V_per_m2": 1.42, "asymmetry": 0.02, "isotope": "43Ca", "quadrupole_coupling_size_MHz": 1.4, "highest_NQR_line_MHz": 0.299}, "Ca2": {"Vzz_1e21_V_per_m2": 1.91, "asymmetry": 0.2, "isotope": "43Ca", "quadrupole_coupling_size_MHz": 1.89, "highest_NQR_line_MHz": 0.403}, "Zn": {"Vzz_1e21_V_per_m2": 2.77, "asymmetry": 0.63, "isotope": "67Zn", "quadrupole_coupling_size_MHz": 8.17, "highest_NQR_line_MHz": 2.3}, "As": {"Vzz_1e21_V_per_m2": -10.5, "asymmetry": 0.35, "Vzz_axis": "at 85° to its shortest bond (to Zn)", "isotope": "75As", "quadrupole_coupling_size_MHz": 78.7, "highest_NQR_line_MHz": 40.1}, "P": {"Vzz_1e21_V_per_m2": 4.99, "asymmetry": 0.68}}}, "structure": {"cell": {"a": 4.141, "b": 15.839, "c": 6.933}, "sites": [["Ca", "4a", 0, 0.0289, 0], ["Ca", "4a", 0, 0.1999, 0.3196], ["Zn", "4a", 0, 0.4071, 0.1498], ["As", "4a", 0, 0.1711, 0.7435], ["P", "4a", 0, 0.4391, 0.7925]], "relaxed_in": "r²SCAN", "starting_structure": "a calculated one from the Open Quantum Materials Database"}, "ground_state": {"method": "r²SCAN", "program": "dft", "energy_above_hull_meV_per_atom": 5, "magnetic_order": "none"}, "notes_on_the_results": {"notes": ["By Löwdin's projections, As's p orbital along the axis of Vzz holds 1.54 electrons, and the two across it 1.45 each on average. These counts move charge from anions to cations, so they compare only between sites with like neighbours, and to about 0.03 electron. In our tests an imbalance of under 0.2 electron followed the gradient poorly."]}, "run_times": {"this_property": ["r²SCAN single point with electric field gradients (10 atoms, 162 k-points): 14 s on 4 vCPUs (AMD EPYC).", "r²SCAN single point (10 atoms, 162 k-points): 28 s on 4 vCPUs (AMD EPYC).", "Together these used 2.8 vCPU-minutes."]}}